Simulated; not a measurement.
{"formula": "RbSn2(AsO4)3", "space_group": "R-3c", "property": "lattice thermal conductivity", "of": {"temperature_K": 300}, "method": {"name": "harmonic phonons by finite displacements in r²SCAN", "program": "Our DFT code for the forces and phonopy 4.13 for the interpolation, with our own scripts for the force constants and sums", "known_error": "In our tests of r²SCAN, 11 of 136 crystals with a measured structure had an imaginary mode, and in 7 crystals whose lowest mode was at 20i to 73i cm⁻¹, VASP's lay within 9 cm⁻¹ of it."}, "notes": ["The values leave out spin–orbit coupling.", "The remaining notes are on the crystal's structure and ground state.", "The gap in r²SCAN is typically 20 to 30% too narrow, by our tests."], "caution": "Some of these results are doubtful; see the notes after them.", "structure": {"cell": {"a": 8.787, "c": 24.876}, "sites": [["Rb", "6b", 0, 0, 0], ["Sn", "12c", 0, 0, 0.1512], ["As", "18e", 0.2797, 0, 0.25], ["O", "36f", 0.0344, 0.1929, 0.9012], ["O", "36f", 0.0754, 0.2183, 0.1968]], "relaxed_in": "r²SCAN", "starting_structure": "a calculated one from the Materials Cloud three-dimensional crystals database, as copied in the data set Massive Atomic Diversity"}, "values": {"conductivity_W_per_m_K": null}, "ground_state": {"method": "r²SCAN", "program": "our DFT code", "energy_above_hull_meV_per_atom": 11, "magnetic_order": "none"}, "notes_on_the_results": {"notes": ["No conductivity was calculated, since the Boltzmann equation needs every phonon to be real.", "There are imaginary modes at 4 of the 4 wavevectors that were calculated. The lowest calculated mode is 83i cm⁻¹ at Γ. It has 96% of its kinetic energy on O, and moves the atoms mostly perpendicular to c. O moves furthest. So the crystal would distort at 0 K, unless zero-point motion prevents it. Heat can make such a structure stable, which harmonic phonons can't show.", "The remaining notes are on the crystal's structure and ground state.", "The crystal lies 11 meV per atom above another structure of this formula, one built by analogy with a form of RbSn₂P₃O₁₂, in space group R-3."]}, "run_times": {"this_property": ["Our DFT code, r²SCAN single point (36 atoms, 32 k-points): 20 s on 4 vCPUs (AMD EPYC).", "Our DFT code, r²SCAN single point, 85 runs: from 16 s (36 atoms, 32 k-points) to 69 s (72 atoms, 16 k-points) on 16 vCPUs, summing to 41 min.", "Our DFT code, r²SCAN DFPT permittivity and Born charges with their ground state (36 atoms, 25 k-points, further k-points of its own for the field's response): 34 s on 16 vCPUs (AMD EPYC).", "phonopy, phonon spectrum and thermal properties from given force constants (36 atoms): 30 s on 4 vCPUs (Intel Xeon).", "phonopy, phonon density of states from given force constants (36 atoms): 9 s on 4 vCPUs (Intel Xeon).", "Together these used 11 vCPU-hours."]}}